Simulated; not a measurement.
{"formula": "C4H4BrCsN2O3", "space_group": "P2_1/c", "property": "lattice thermal conductivity", "of": {"temperature_K": 300}, "method": {"name": "the phonons' Boltzmann equation with three-phonon, four-phonon and isotope scattering, and wave-like tunnelling between branches, on forces from r²SCAN+rVV10", "program": "The DFT code, phono3py 4.13 and FourPhonon 1.3, with our own scripts for the force constants", "known_error": "In our tests near 300 K, some in PBEsol, crystals that were too anharmonic for this method or had imaginary modes came out at 0.3 to 4 times the measured value."}, "notes": ["Wavevectors q are in the reciprocal axes of the conventional cell.", "The remaining notes are on the crystal's structure and ground state.", "The gap in r²SCAN+rVV10 is typically 20 to 30% too narrow, by our tests."], "caution": "Some of these results are doubtful; see the notes after them.", "structure": {"cell": {"a": 8.974, "b": 9.06, "c": 13.546, "beta": 131.85}, "sites": [["Cs", "4e", 0.1399, 0.1088, 0.3651], ["C", "4e", 0.233, 0.6356, 0.6608], ["C", "4e", 0.3432, 0.7296, 0.1762], ["C", "4e", 0.3399, 0.5116, 0.5573], ["C", "4e", 0.3995, 0.7234, 0.0943], ["O", "4e", 0.1416, 0.6288, 0.6981], ["O", "4e", 0.3641, 0.1045, 0.0226], ["O", "4e", 0.4548, 0.6109, 0.0779], ["N", "4e", 0.2517, 0.5135, 0.6095], ["N", "4e", 0.3962, 0.6444, 0.5429], ["H", "4e", 0.2002, 0.0871, 0.1128], ["H", "4e", 0.2641, 0.6289, 0.1621], ["H", "4e", 0.4861, 0.7313, 0.2799], ["H", "4e", 0.4683, 0.6382, 0.5079], ["Br", "4e", 0.126, 0.1801, 0.6315]], "relaxed_in": "r²SCAN+rVV10", "starting_structure": "a measured one from the Crystallography Open Database"}, "values": {"conductivity_W_per_m_K": null}, "ground_state": {"method": "r²SCAN+rVV10", "program": "dft", "energy_above_hull_meV_per_atom": 86, "magnetic_order": "none"}, "notes_on_the_results": {"notes": ["The conductivity isn't settled, since the calculation gives its phonons a mean width of 12.2% of their frequencies, which is too wide for the method, whose limit is 8%. That width may be the method's error, since the crystal has stiff bonds, with phonons up to 3301 cm⁻¹, and where such bonds swing, as in a molecular ion, this method can overstate four-phonon scattering. Without four-phonon scattering, whose calculated rates are unsure once they are so high, the mean width would be 3.7%. The fitted force constants give no imaginary phonon.", "The solution itself came to 0.82 W/(m K), as a mean over directions. That and the figures below may be far off, and count as no values. In our tests, crystals that were too anharmonic mostly came out at 0.4 to 0.9 times their measured conductivities, but CuI at 4 times. The force constants were fitted to the forces in 70 randomly displaced supercells, with Born charges found by perturbation theory with r²SCAN.", "By direction, the solution came to 0.93 W/(m K) along a, 0.83 along b and 0.86 along c, and its principal values are 0.68, 0.83 and 0.95. The lowest lies 14° from the normal to a and b.", "The heat capacity is 1.47 MJ/(m³ K). In displacements as large as classical thermal motion's, the cubic forces are 13% of the harmonic ones. The strongest bonds set that figure, which says little of a loosely held atom. Over all the modes, most of which carry little heat, the phonons' widths are on average 12.2% of their frequencies, and would be 3.7% without four-phonon scattering. Four-phonon collisions make 30% of the scattering of those that carry the heat.", "Half of the heat is carried by phonons below 25 cm⁻¹, and nine tenths below 57, in a spectrum that reaches 3301 and whose widest gap runs from 1764 to 2974. Half is carried by free paths of over 11 nm, in modes that hold 0.49% of the heat capacity. Half is carried by phonons that are faster than 1.5 km/s, and half by those that live longer than 6.3 ps. These medians follow whichever modes still carry the heat, so more scattering can raise them.", "By frequency, 27% of the heat is carried below 20 cm⁻¹, and from there, in steps of 10 cm⁻¹, the shares are 38, 14, 8, 4, 3 and 2%, with 5% above 80. By branch, counted from the lowest at each wavevector, the first 6 carry 21, 29, 19, 2, 7 and 2%, and the other 174 together 19%.", "These are the 8 modes with the largest shares of the heat on this mesh of 75 wavevectors, each with its number of equivalent wavevectors, its frequency, speed and lifetime, and their joint share: branch 3 at q = (1/5, 0, −1/15), ×2, 26 cm⁻¹, 3.1 km/s, 9.2 ps, 8.2%; branch 2 at q = (0, 1/5, 0), ×2, 15 cm⁻¹, 2.0 km/s, 15 ps, 4.7%; branch 2 at q = (1/5, 0, −2/5), ×2, 20 cm⁻¹, 2.0 km/s, 10 ps, 4.5%; branch 5 at q = (1/5, 0, −2/5), ×2, 36 cm⁻¹, 3.3 km/s, 3.9 ps, 4.3%; branch 3 at q = (0, 0, 1/3), ×2, 25 cm⁻¹, 2.3 km/s, 7.6 ps, 4.0%; branch 1 at q = (0, 1/5, 0), ×2, 11 cm⁻¹, 1.5 km/s, 23 ps, 3.7%; branch 2 at q = (1/5, 0, −1/15), ×2, 16 cm⁻¹, 1.9 km/s, 11 ps, 3.6%; branch 2 at q = (1/5, 1/5, −2/5), ×4, 23 cm⁻¹, 1.7 km/s, 7.3 ps, 3.5%. The modes nearest Γ also stand for the longer waves that the mesh misses, so their shares, and those of the lowest frequencies, depend on the mesh. The four-phonon rates are sampled at random, so the lifetime and share of a mode that is scattered mostly that way can be far off.", "It would be 19% higher without four-phonon scattering, the same with one isotope of each element, and the same by relaxation times. Tunnelling between modes gives 67% of it, or 0.55 W/(m K), which is left out of the shares of the heat above. Our own correction for the longest sound waves, which phono3py's mesh samples poorly, gives 9% of the conductivity. In grains of 100 nm, whose walls scatter every phonon, it is 0.78 W/(m K), or 95% as much. That includes 0.55 W/(m K) of tunnelling, which was calculated again with the walls' scattering added to the modes' widths. Of the heat in those grains, tunnelling aside, half is carried below 26 cm⁻¹ and nine tenths below 61, and the lowest three branches carry 66%. With tunnelling, the conductivity within such a grain is 0.88 W/(m K) along a, 0.80 along b and 0.82 along c. Tunnelling isn't calculated again for the mean values without four-phonon scattering and with one isotope of each element, but is held at 0.55 W/(m K).", "By the fitted force constants, the lowest optical mode at Γ is 35 cm⁻¹, with 60% of its kinetic energy on Cs, 16% on O and 10% on C; and the lowest mode of the waves that double the cell, at q = (0, 0, 1/2), is 24 cm⁻¹, with 39% of its kinetic energy on Cs, 21% on Br, 16% on O and 15% on C. Under 40 cm⁻¹ the fit can be off by tens of cm⁻¹, and can hide a weak instability. A mode can be low because its atoms are heavy, so these shares needn't show which atom is held most loosely.", "At 300 K its phonons are strongly damped. Heat then also shifts their frequencies, which is left out, and can change the value by a third or more. The widths and the four-phonon share may be too high, and the conductivity too low, since the crystal has stiff bonds, with phonons up to 3301 cm⁻¹, and where such bonds swing, as in a molecular ion, this method can overstate four-phonon scattering. Hydrogen's zero-point motion is large, and its effect on the force constants is left out. In our test, r²SCAN gave LiH 1.5 times its measured conductivity, and NaH 3 times a pressed pellet's.", "A separate calculation of its harmonic spectrum, by frozen waves, found no imaginary mode at its own wavevectors."]}, "run_times": {"this_property": ["Drawing of randomly displaced supercells: 12 s on 4 vCPUs (AMD EPYC).", "r²SCAN+rVV10 single point, 74 runs: from 11 s (180 atoms, 1 k-point) to 59 s (300 atoms, 4 k-points) on 16 vCPUs, summing to 31 min.", "r²SCAN DFPT permittivity and Born charges with their ground state (60 atoms, 12 k-points, further k-points of its own for the field's response): 44 s on 16 vCPUs (AMD EPYC).", "phono3py and FourPhonon, phonon Boltzmann transport with three-phonon scattering and randomly sampled four-phonon processes, after a fit of force constants to given forces (60 atoms, 75 three-phonon q-points): 28 min on 32 vCPUs (Intel Xeon).", "Together these used 23 vCPU-hours."]}}